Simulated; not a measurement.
{"material": "amorphous SiO₂/largely crystalline HfO₂ with an oxide layer of 75% Lu and 25% Sc", "family": "dipole layers between amorphous silica and largely crystalline hafnia", "design": {"dopant": "Sc", "codopant": "Lu", "share": 75}, "added_cations_1e14_per_cm2": {"Lu": 5.44, "Sc": 1.81}, "method": "Learned potentials made this structure. NEP89 quenched the two films, and PET-MAD relaxed them, and then, with every mass set to 25 u, melted the middle of the stack at 5000 K, held it at 3200 K for 4.5 ps, cooled it to 1400 K in 9 ps and then to 100 K, and relaxed it. r²SCAN at 500 eV (PAW, Γ point, dipole correction) then relaxed it for up to 12 steps, towards 0.12 eV/Å. Atoms tagged 0 stayed where the potentials put them, and those tagged 2 moved as one body. The undoped stacks' and crystalline oxides' values were calculated beforehand in the DFT code, with the same PAW files. A threshold shift is the vacuum step of a blank, which is the same stack with a layer of HfO₂, less this stack's.", "check_against_measurements": "This method missed its check: for six elements, differences between mean shifts were 0.32 V off, where 0.25 was allowed and predicting no change gives 0.44. That supports a large change's direction, and not its size. The other quantities are unchecked. No measured shift was compared for Lu. Measured with Sc alone, in other stacks: −0.05 V for a whole film of its oxide, with fixed charge taken out (Adachi et al., ECS Transactions 11(4), 157, 2007).", "limits": "There is no silicon channel, gate metal or fixed charge, and the layer was put at the interface by hand. The potentials have no explicit long-range electrostatics. PET-MAD's energies favour large dipoles more than r²SCAN's do, so it probably exaggerates differences between layers. The slab's free faces can set its gap. The melt's height is fixed by an assumed volume for each oxide, which the added thickness mostly repeats.", "note": "This is one small glass. Its step scatters from glass to glass by 0.6 to 1.2 V, depending on the layer, so only the mean of many is a prediction. A state's shares are as the DFT code divides it among the atoms, and another division would give other shares.", "zero_of_the_shifts": "The blank only adds HfO₂ to HfO₂, which should shift nothing, yet its vacuum step lies 0.26 ± 0.05 V from that of the stack with no layer, for an unknown cause. So the zero of these shifts is unsure by about that much, and those from the blank were mostly more negative than the measured ones. This layer's mean shift is negative from the blank and positive from the stack with no layer, so the calculation doesn't show which way it moves a threshold.", "threshold_shift_of_all_cells_V": {"mean": -0.256, "standard_error": 0.078, "cells": 124, "mean_from_the_stack_with_no_layer": 0.012}, "r2SCAN": {"vacuum_step_hafnia_less_silica_eV": -0.888, "slab_gap_eV": 4.162, "highest_filled_state_shares": {"O": 0.94, "Si": 0.0, "Hf": 0.05, "Lu": 0.01, "Sc": 0.0}, "lowest_empty_state_shares": {"O": 0.48, "Si": 0.02, "Hf": 0.44, "Lu": 0.03, "Sc": 0.02}, "threshold_shift_V": -1.007, "largest_force_left_eV_per_angstrom": 0.637, "dopants": {"Lu": {"effective_coordination_number": 4.8, "oxygen_bond_angstrom": 2.178, "share_of_its_oxygens_on_Si": 0.57, "share_of_its_oxygens_on_Hf": 0.61}, "Sc": {"effective_coordination_number": 4.9, "oxygen_bond_angstrom": 2.077, "share_of_its_oxygens_on_Si": 0.45, "share_of_its_oxygens_on_Hf": 0.64}}, "Si_O_Si_bridges": 36, "oxygens_on_one_Si": 24, "O_O_bonds": 0}, "structure_from_the_learned_potentials": {"cell_angstrom": [10.5, 10.5, 29.0], "elements": "O O O O Si Si O Si Si Si Si O O Si O O O O Si O O O Si O O O Si Si O Si Si Si Si O O O O Si O O O Si O Si O O O O Si O O O O O O Si Si O Si O O O O O Si O O O O Si O O Hf O O O O O O O O O O O O O O Hf O Hf O Hf O O Hf O O O O O Hf Hf O Hf O O O O O Hf O Hf Hf Hf O Hf O Hf O Hf O O O O O O Hf Hf Hf O Hf O O O Hf Hf Hf O O O O Hf Hf O O Lu Lu O O O O O O O O O Lu Sc Sc O Lu O Lu Lu", "tags": "11100110101111110100100100100100010101110111101110000011010011101010010111211112112221122211221212112121222222211222121212121112221211212112111211111111111111111111", "positions_angstrom": [[1.938, 3.837, 10.927], [7.081, 5.44, 12.652], [9.09, 4.226, 15.059], [1.158, 9.436, 7.283], [10.282, 9.322, 8.089], [7.961, 6.77, 12.235], [2.832, 1.987, 12.767], [3.871, 9.848, 6.597], [1.308, 1.386, 12.925], [7.702, 5.45, 6.548], [3.103, 0.721, 9.156], [5.577, 9.242, 10.646], [4.06, 9.145, 12.754], [7.276, 9.302, 18.799], [5.088, 1.065, 11.943], [1.576, 6.748, 11.309], [6.388, 6.367, 6.349], [10.384, 8.889, 12.003], [8.786, 3.986, 8.941], [4.925, 8.612, 6.427], [10.414, 4.071, 9.216], [4.45, 1.598, 8.918], [5.206, 7.167, 7.11], [0.59, 0.939, 11.511], [5.641, 7.363, 8.675], [8.546, 9.056, 5.509], [4.47, 10.123, 11.518], [4.771, 2.083, 7.405], [7.656, 3.997, 5.814], [1.451, 3.595, 9.414], [1.164, 9.407, 5.671], [3.706, 4.853, 8.005], [9.131, 0.048, 5.912], [4.615, 4.862, 9.351], [3.899, 6.18, 7.07], [7.978, 3.69, 10.257], [9.299, 10.493, 7.542], [8.048, 0.939, 13.178], [7.327, 3.858, 17.456], [6.647, 0.182, 13.913], [9.624, 7.906, 7.628], [10.035, 10.246, 11.2], [9.559, 6.534, 12.299], [0.578, 7.422, 15.309], [3.155, 10.499, 10.599], [0.422, 7.996, 5.263], [1.942, 1.991, 8.987], [7.366, 7.114, 10.693], [5.874, 7.711, 10.221], [3.931, 3.467, 7.173], [6.352, 2.299, 7.273], [4.395, 0.877, 6.362], [0.125, 0.099, 5.205], [2.744, 9.601, 5.412], [7.341, 7.906, 13.22], [4.392, 2.384, 12.642], [9.46, 7.758, 5.993], [8.546, 0.256, 11.711], [7.792, 2.586, 6.619], [8.871, 6.288, 5.772], [0.425, 2.517, 13.628], [1.484, 8.461, 16.203], [9.08, 0.322, 14.258], [8.246, 1.367, 5.63], [5.768, 0.158, 15.313], [8.867, 2.793, 7.83], [8.18, 2.101, 19.892], [2.251, 5.004, 8.704], [7.91, 5.144, 8.154], [0.464, 7.415, 12.259], [3.472, 9.816, 8.185], [10.295, 9.694, 9.664], [3.633, 2.229, 15.727], [4.967, 2.718, 14.149], [1.509, 9.377, 23.792], [8.459, 6.156, 20.169], [3.264, 5.867, 17.086], [5.594, 6.113, 18.71], [8.31, 9.165, 20.105], [6.752, 5.879, 23.795], [5.492, 5.675, 15.146], [3.511, 5.922, 20.207], [1.824, 7.627, 21.975], [9.567, 9.382, 23.742], [9.563, 5.886, 23.749], [3.911, 7.67, 15.006], [3.188, 9.33, 20.168], [5.604, 0.629, 23.363], [4.354, 4.136, 21.782], [8.196, 5.882, 22.273], [0.094, 9.411, 19.009], [9.999, 7.549, 19.669], [4.354, 0.629, 21.777], [7.079, 4.131, 21.979], [7.026, 2.115, 18.169], [7.078, 0.63, 21.979], [1.434, 7.228, 19.147], [4.31, 5.889, 23.74], [1.704, 1.879, 16.175], [5.469, 2.272, 19.327], [5.608, 4.131, 23.366], [9.476, 0.557, 19.695], [7.078, 7.631, 21.981], [3.405, 5.591, 15.116], [1.827, 0.629, 21.975], [9.606, 0.631, 21.789], [9.566, 2.38, 23.744], [6.753, 9.381, 23.795], [1.824, 4.133, 21.969], [2.942, 9.378, 22.259], [4.311, 9.382, 23.732], [4.212, 0.599, 19.654], [4.486, 7.559, 19.704], [0.361, 0.629, 23.37], [9.605, 4.133, 21.79], [5.603, 7.63, 23.367], [1.52, 0.054, 13.791], [0.362, 4.13, 23.37], [2.609, 3.814, 14.925], [0.359, 7.628, 23.373], [3.88, 8.284, 17.959], [1.508, 5.876, 23.793], [3.836, 3.136, 17.482], [1.508, 2.383, 23.786], [0.496, 3.836, 17.275], [3.116, 2.327, 20.108], [4.083, 4.11, 19.422], [2.944, 5.88, 22.262], [8.194, 9.381, 22.271], [4.311, 2.381, 23.731], [0.432, 3.644, 15.243], [6.752, 2.38, 23.79], [0.399, 1.668, 19.206], [6.029, 1.361, 16.396], [8.196, 2.38, 22.269], [1.345, 5.669, 17.8], [2.943, 2.382, 22.257], [6.226, 9.171, 15.837], [2.892, 0.518, 18.164], [9.606, 7.628, 21.789], [5.788, 9.621, 19.384], [3.108, 5.408, 11.174], [1.794, 2.438, 18.159], [4.353, 7.629, 21.779], [9.522, 7.624, 15.395], [5.152, 7.27, 13.302], [8.19, 9.061, 14.83], [7.319, 7.955, 17.92], [9.867, 6.391, 18.013], [1.162, 7.613, 13.762], [4.913, 6.73, 11.124], [4.128, 0.226, 15.167], [1.088, 5.86, 15.606], [2.121, 4.291, 19.047], [3.498, 5.824, 13.069], [7.971, 0.146, 18.122], [7.162, 4.016, 14.398], [2.739, 9.298, 14.487], [2.011, 9.099, 18.23], [7.652, 2.468, 13.103], [6.253, 4.63, 10.736], [4.646, 3.718, 11.744], [7.807, 5.747, 18.28], [5.272, 7.358, 16.731]]}, "structure_after_r2SCAN": {"cell_angstrom": [10.5, 10.5, 29.0], "elements": "O O O O Si Si O Si Si Si Si O O Si O O O O Si O O O Si O O O Si Si O Si Si Si Si O O O O Si O O O Si O Si O O O O Si O O O O O O Si Si O Si O O O O O Si O O O O Si O O Hf O O O O O O O O O O O O O O Hf O Hf O Hf O O Hf O O O O O Hf Hf O Hf O O O O O Hf O Hf Hf Hf O Hf O Hf O Hf O O O O O O Hf Hf Hf O Hf O O O Hf Hf Hf O O O O Hf Hf O O Lu Lu O O O O O O O O O Lu Sc Sc O Lu O Lu Lu", "tags": "11100110101111110100100100100100010101110111101110000011010011101010010111211112112221122211221212112121222222211222121212121112221211212112111211111111111111111111", "positions_angstrom": [[1.958, 3.764, 10.909], [7.13, 5.306, 12.588], [8.966, 4.204, 15.106], [1.158, 9.436, 7.283], [10.282, 9.322, 8.089], [7.997, 6.669, 12.243], [2.867, 1.912, 12.801], [3.871, 9.848, 6.597], [1.361, 1.24, 12.884], [7.702, 5.45, 6.548], [3.112, 0.704, 9.163], [5.583, 9.182, 10.631], [4.052, 8.967, 12.723], [7.365, 8.685, 18.638], [5.104, 0.913, 11.967], [1.638, 6.62, 11.257], [6.388, 6.367, 6.349], [10.576, 8.773, 11.951], [8.786, 3.986, 8.941], [4.925, 8.612, 6.427], [10.422, 4.072, 9.193], [4.45, 1.598, 8.918], [5.206, 7.167, 7.11], [0.647, 0.852, 11.456], [5.641, 7.363, 8.675], [8.546, 9.056, 5.509], [4.454, 9.995, 11.522], [4.771, 2.083, 7.405], [7.656, 3.997, 5.814], [1.45, 3.564, 9.4], [1.164, 9.407, 5.671], [3.706, 4.853, 8.005], [9.131, 0.048, 5.912], [4.621, 4.852, 9.335], [3.899, 6.18, 7.07], [8.022, 3.683, 10.275], [9.299, 10.493, 7.542], [8.141, 0.612, 13.298], [7.297, 3.278, 17.786], [6.701, -0.103, 13.873], [9.624, 7.906, 7.628], [10.12, 10.124, 11.21], [9.596, 6.429, 12.206], [0.599, 7.107, 15.262], [3.168, 10.45, 10.595], [0.422, 7.996, 5.263], [1.938, 1.959, 8.965], [7.392, 7.085, 10.718], [5.899, 7.657, 10.231], [3.931, 3.467, 7.173], [6.352, 2.299, 7.273], [4.395, 0.877, 6.362], [0.125, 0.099, 5.205], [2.744, 9.601, 5.412], [7.413, 7.714, 13.327], [4.436, 2.257, 12.601], [9.46, 7.758, 5.993], [8.648, 0.037, 11.799], [7.792, 2.586, 6.619], [8.871, 6.288, 5.772], [0.403, 2.304, 13.61], [1.421, 8.201, 16.145], [9.121, -0.053, 14.403], [8.246, 1.367, 5.63], [5.792, -0.159, 15.228], [8.867, 2.793, 7.83], [8.164, 1.28, 20.009], [2.251, 5.004, 8.704], [7.91, 5.144, 8.154], [0.521, 7.274, 12.208], [3.472, 9.816, 8.185], [10.29, 9.635, 9.658], [3.661, 1.952, 15.601], [5.051, 2.607, 14.088], [1.536, 8.529, 23.78], [8.545, 5.392, 20.113], [3.325, 5.356, 17.089], [5.736, 5.983, 18.667], [8.284, 8.368, 19.99], [6.779, 5.031, 23.782], [5.534, 5.429, 15.14], [3.566, 4.956, 20.187], [1.851, 6.779, 21.963], [9.594, 8.534, 23.73], [9.59, 5.038, 23.737], [3.818, 7.378, 15.001], [3.205, 8.583, 20.18], [5.631, -0.219, 23.351], [4.381, 3.288, 21.77], [8.223, 5.034, 22.26], [0.195, 8.642, 19.2], [10.178, 6.766, 19.742], [4.381, -0.219, 21.764], [7.106, 3.283, 21.967], [7.062, 1.458, 18.263], [7.105, -0.218, 21.966], [1.673, 6.502, 19.149], [4.337, 5.041, 23.728], [1.935, 1.203, 16.048], [5.449, 1.542, 19.365], [5.635, 3.283, 23.354], [9.508, -0.202, 19.687], [7.105, 6.783, 21.969], [3.461, 5.3, 15.077], [1.854, -0.219, 21.962], [9.633, -0.217, 21.776], [9.593, 1.532, 23.731], [6.78, 8.533, 23.782], [1.851, 3.285, 21.957], [2.969, 8.53, 22.246], [4.338, 8.534, 23.719], [4.243, -0.205, 19.616], [4.114, 6.723, 19.6], [0.388, -0.219, 23.357], [9.632, 3.285, 21.777], [5.63, 6.782, 23.355], [1.597, -0.146, 13.645], [0.389, 3.282, 23.358], [2.558, 3.546, 14.973], [0.386, 6.78, 23.361], [3.806, 7.796, 17.877], [1.535, 5.028, 23.781], [3.851, 2.492, 17.497], [1.536, 1.535, 23.774], [0.546, 3.224, 17.021], [3.048, 1.499, 20.114], [3.997, 3.124, 19.491], [2.971, 5.032, 22.249], [8.221, 8.533, 22.258], [4.338, 1.533, 23.718], [0.29, 3.567, 15.096], [6.779, 1.532, 23.778], [0.235, 0.946, 18.844], [6.185, 0.9, 16.394], [8.223, 1.532, 22.257], [1.457, 4.994, 17.769], [2.97, 1.534, 22.244], [6.065, 8.789, 15.661], [2.857, -0.16, 18.182], [9.633, 6.78, 21.776], [5.875, 9.15, 19.071], [3.161, 5.311, 11.145], [1.762, 1.703, 17.965], [4.38, 6.781, 21.766], [9.538, 7.207, 15.329], [5.186, 7.157, 13.353], [8.212, 8.736, 15.136], [7.478, 7.534, 17.509], [10.0, 5.79, 18.019], [1.178, 7.349, 13.731], [4.958, 6.661, 11.137], [4.185, 0.009, 15.011], [1.129, 5.561, 15.568], [2.039, 3.504, 18.964], [3.577, 5.595, 13.042], [8.167, -0.48, 18.029], [7.11, 3.834, 14.261], [2.713, 9.096, 14.483], [1.984, 8.539, 18.142], [7.825, 2.171, 13.266], [6.256, 4.568, 10.69], [4.705, 3.55, 11.662], [7.843, 5.246, 18.208], [5.337, 7.051, 16.731]]}, "run_times": ["melt and quench of 2 cells with the learned potential PET-MAD, 64 runs (164 atoms): 2,024 to 5,140 s each on 4 vCPUs (AMD EPYC, Intel Xeon).", "r²SCAN relaxation, 128 runs (164 atoms): 130 to 1,020 s each on 16 vCPUs (AMD EPYC, Intel Xeon).", "HSE06 single point, 4 runs (164 atoms): 425 to 596 s each on 16 vCPUs (AMD EPYC)."]}